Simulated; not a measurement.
{"property": "migration barrier, by several methods", "host": "ZnSe", "host_structure": "zinc-blende", "defect": "interstitial Sb", "charge": 1, "unpaired_electrons": 0, "definition": "The highest point of the lowest path that was found on which the guest can travel without end in at least one direction, counted from the defect's lowest form (a form is a relaxed local minimum), at a fixed charge and spin. As for diffusion in equilibrium, the path needn't pass through that form, though a guest that starts there has to get out of it first. The guest may take a host atom's site while that atom stays beside it (within 3.3 Å for the lowest form, unless the path has a lower one, and about 4.7 Å on the way, or 0.3 Å more in the larger cell). It leaves out the energy to form the defect, and any trapping at others. That path is r²SCAN's, for travel in all three dimensions. A rough first look in r²SCAN tried the charges +3, +1, 0 and −1. This one was taken as the lowest of those over part of the gap. It needn't be the stable one at a given Fermi level.", "in_every_method": "The structures are r²SCAN's, in fixed supercells on the host's r²SCAN lattice, and the other methods' values are at those. A method shares the doubts of those that it builds on. There is no zero-point, thermal or spin–orbit term, and the two functionals have no added dispersion term. The values are for supercells with no spin polarisation, and a state with opposite moments on two parts of the defect can be lower. A charged cell has a uniform background, and no correction, which would nearly cancel in a barrier.", "check_against_measurements": "Only the two functionals were set against measurements of anything like this defect. The search can miss a lower form or path, which no later method would mend, and a measured barrier can include trapping or be along a harder direction.", "methods": [{"method": "r²SCAN", "program": "dft", "how": "Plane-wave PAW DFT, on the host's r²SCAN lattice, with the supercell fixed and all atoms free. Forms were relaxed from many starts and joined by climbing-image elastic bands, in r²SCAN at 420 eV, in 64 sites with 2×2×2 k-points. The search then went on from its low forms and hops in 128 sites with one mean-value k-point. In all it took 115 relaxations and 73 bands in r²SCAN. r²SCAN's barrier is from single points on the deciding structures, at 520 eV with 2×2×2 k-points. Those runs were made earlier, and aren't among the times below.", "known_error": "It missed 10 loosely measured barriers of interstitials, most in nitrides, by 0.43 eV on average (at worst 1.15 too low).", "barrier_eV": 0.54}, {"method": "HSE06", "program": "dft", "how": "r²SCAN's value, plus the change from r²SCAN to HSE06 in self-consistent single points, in 64 sites at 520 eV with 2×2×2 k-points.", "known_error": "With its own structures it did about as well as r²SCAN on those.", "barrier_eV": 0.65}, {"method": "RPA+ on r²SCAN's orbitals", "program": "dft", "how": "r²SCAN's value, plus the change from r²SCAN to exact exchange with random-phase correlation and a local short-range correction, evaluated once on r²SCAN's orbitals. That is for the whole cell of 64 sites at 500 eV, without the cores' correlation, at the one k-point (½, ½, 0).", "known_error": "It wasn't checked on this sort of defect, and was no nearer than r²SCAN to other guests' measured barriers. Another k-point moved its change by up to 0.24 eV in a test with a small gap, and by 0.03 or less in four others.", "barrier_eV": 0.69, "each_run_with_its_scf": ["31.7 minutes on 32 vCPUs, with 26 GiB", "33.4 minutes on 32 vCPUs, with 26 GiB"]}, {"method": "RPA+ on HSE06's orbitals", "program": "dft", "how": "HSE06's value, plus the change from HSE06 to exact exchange with random-phase correlation and a local short-range correction, evaluated once on HSE06's orbitals. That is for the whole cell of 64 sites at 500 eV, without the cores' correlation, at the one k-point (½, ½, 0).", "known_error": "It wasn't checked on this sort of defect, and was no nearer than r²SCAN to other guests' measured barriers. Other k-points moved its change by up to 0.05 eV in five hops in Si and Ge.", "barrier_eV": 0.71, "each_run_with_its_scf": ["40.4 minutes on 32 vCPUs, with 33 GiB", "47.9 minutes on 32 vCPUs, with 33 GiB"]}, {"method": "CCSD(T) embedded in RPA+", "program": "dft", "how": "The value in RPA+ on HSE06's orbitals, plus the change when coupled cluster with singles, doubles and perturbative triples replaces it for a region around the defect, in the same cell and at the same k-point. It keeps about 8 to 11 virtual natural orbitals for each occupied one, with an MP2 correction for more. The rest of the crystal stays in RPA+.", "known_error": "It wasn't checked on this sort of defect, and was no nearer than r²SCAN to other guests' measured barriers. A larger region or more virtual orbitals moved it by up to 0.03 eV in five simple closed-shell hops.", "why_null": "It wasn't run, since a region of whole shells, with all the nearest neighbours of the atoms that change, would have over about 48 occupied orbitals, the limit that was set for these machines' memory.", "barrier_eV": null}], "structures": {"about": "r²SCAN's places in the smaller cell, in Å, of the atoms near the change, at the minimum and then at the saddle, where like atoms are paired by nearness. The saddle needn't lie beside the minimum, so the arrows needn't show a single hop, and an atom's periodic image may be nearer to the guest than the place that is shown.", "unit_cell_ang": [[5.666, 0.0, 0.0], [0.0, 5.666, 0.0], [0.0, 0.0, 5.666]], "supercell_ang": [[0.0, -11.332, 0.0], [-11.332, 0.0, 0.0], [0.0, 0.0, -11.332]], "atoms": ["Sb 0.00 0.00 0.00 → -0.47 0.76 0.14", "Zn -0.70 2.24 -0.71 → -2.24 2.53 0.63", "Se -2.26 2.68 -2.35 → -2.05 2.34 -2.25", "Se 1.03 2.87 0.93 → 1.21 2.72 1.05", "Zn -3.60 3.90 -0.69 → -3.56 3.85 -1.09", "Se -2.09 5.22 0.71 → -2.06 5.13 0.67", "Se -4.87 2.34 0.69 → -4.84 2.35 0.67", "Se -2.31 -0.87 0.91 → -2.43 -0.92 1.05", "Se 0.94 -0.80 -2.33 → 0.75 -0.46 -2.23", "Zn -3.49 0.94 2.13 → -3.62 0.82 2.29", "Zn -0.71 3.95 2.27 → -0.53 3.91 2.29", "Se -2.04 2.34 3.52 → -2.06 2.35 3.54", "Zn 2.15 0.91 2.08 → 2.37 0.92 2.23", "Zn -0.61 -2.10 2.28 → -0.63 -2.08 2.23", "Zn 2.33 -2.07 -0.69 → 2.13 -1.84 -0.78"]}, "run_times": ["r²SCAN single point, in the DFT code, 2 runs (65 atoms): 23 to 34 s each on 16 vCPUs (AMD EPYC, Intel Xeon).", "HSE06 single point, in the DFT code, 2 runs (65 atoms): 185 to 323 s each on 16 vCPUs (AMD EPYC, Intel Xeon).", "RPA+ single point on r²SCAN's orbitals, in the DFT code, 2 runs (65 atoms): 1,901 to 2,002 s each on 32 vCPUs (AMD EPYC).", "RPA+ single point on HSE06's orbitals, in the DFT code, 2 runs (65 atoms): 2,425 to 2,875 s each on 32 vCPUs (AMD EPYC)."]}